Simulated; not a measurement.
{"formula": "CoPO4", "space_group": "Pca2_1", "property": "refractive index and optical absorption", "method": {"name": "r²SCAN+U by independent particles, moved to HSE06's gap, without excitons, local fields, phonons or spin–orbit coupling", "program": "dft", "known_error": "We have no test on magnets, and in our tests on 54 other crystals with direct gaps over 1.2 eV, it missed the refractive index measured below the gap by 3% on average."}, "notes": ["In a magnet one shift for all transitions is crude, and those within an ion's own shell, which colour many such crystals, are missing.", "The onsets share the error of HSE06's gap. In our tests on 44 magnetic insulators of 3d metals, HSE06 missed the measured gap, mostly an edge of absorption, by 0.7 eV on average, and was usually too wide.", "Coordinates of k are in the reciprocal axes of the conventional cell.", "The remaining notes are on the crystal's structure and ground state.", "In our tests on oxides, the gap in r²SCAN with a U missed measured ones by 0.5 eV on average, and was about as often too wide as too narrow.", "r²SCAN+U can choose the wrong magnetic order, or give one to a crystal that really has none."], "caution": "The crystal's structure or ground state is in some doubt; see the notes after the results.", "values": {"refractive_index_at_long_wavelengths": 1.75, "electronic_permittivity": 3.07, "refractive_index_at_589_nm": 1.85, "refractive_index_at_589_nm_by_polarisation": {"along a": 1.83, "along b": 1.85, "along c": 1.87}, "birefringence_at_long_wavelengths": 0.017, "birefringence_at_589_nm": 0.034, "abbe_number": 7.8, "onset_of_direct_absorption_at_1_per_μm_eV": 3.05, "onset_above_band_gap_eV": 0.02, "onset_of_direct_absorption_at_10_per_μm_eV": 3.15, "direct_absorption_at_589_nm_per_μm": 0, "efficiency_of_an_ideal_solar_cell_0.5_μm_thick_by_direct_absorption_percent": 4.0}, "structure": {"cell": {"a": 10.255, "b": 5.2, "c": 13.707}, "sites": [["Co", "4a", 0.0356, 0.0602, 0], ["Co", "4a", 0.2249, 0.5663, 0.2487], ["P", "4a", 0.0262, 0.4381, 0.624], ["P", "4a", 0.2151, 0.0699, 0.3769], ["O", "4a", 0.008, 0.1509, 0.6024], ["O", "4a", 0.0164, 0.4023, 0.0352], ["O", "4a", 0.0521, 0.4954, 0.2163], ["O", "4a", 0.0685, 0.0505, 0.3988], ["O", "4a", 0.1716, 0.4869, 0.6438], ["O", "4a", 0.2081, 0.9878, 0.968], ["O", "4a", 0.2565, 0.3457, 0.352], ["O", "4a", 0.2444, 0.9009, 0.2874]], "relaxed_in": "r²SCAN+U (U = 2.3 eV on Co)", "starting_structure": "a calculated one from the Materials Project"}, "ground_state": {"method": "r²SCAN+U", "program": "dft", "energy_above_hull_meV_per_atom": 71, "magnetic_order": "ferrimagnetic"}, "notes_on_the_results": {"notes": ["Every transition is moved up by 1.41 eV, which makes the least direct gap 3.05 eV, as in HSE06. That is also its band gap, to within 0.02 eV.", "The transition across r²SCAN+U's least direct gap, at a point near k = (0.11, 0.5, 0), is weak: its Kane energy 2|p|²/m is 0.06 eV, as a mean over polarisations (0.08 along a, 0.00 along b and 0.09 along c). No transition at that point up to 3.0 eV higher has a mean Kane energy of 1 eV.", "The polarisations' onsets lie close together: their spread, from where one reaches 1 per μm to where all do, is 0.04 eV.", "Up to 10 eV, the mean ε₂, smoothed by 0.1 eV, has peaks of 2.6 at 3.5 eV, 2.0 at 4.8 eV and 1.1 at 9.6 eV.", "Sunlight (AM1.5G) offers 1.7 mA/cm² above the band gap of 3.03 eV, of which a film 500 nm thick on a mirror, with no reflection at its front, absorbs 1.6. With only the radiative loss of a perfect absorber with that gap, a film's efficiency would be 4.0%.", "The remaining notes are on the crystal's structure and ground state.", "Another structure of this formula, one from the Materials Project in space group Cmcm, lies 56 meV per atom below the crystal.", "Another structure of this formula, one from the Materials Project in space group Pnma, lies 49 meV per atom below the crystal.", "Its opposed Co moments are equal, as in an antiferromagnet, and it counts as ferrimagnetic only because no symmetry relates their sites."]}, "run_times": {"this_property": ["HSE06 single point with band energies (48 atoms, 8 k-points, bands at 6 k-points, spin-polarised): 2.7 min on 32 vCPUs (Intel Xeon).", "r²SCAN+U single point with independent-particle optics (48 atoms, 72 k-points, 36-point k-mesh for the optics, 376 bands, k·p interpolation between the k-points, spin-polarised): 4.7 min on 16 vCPUs (Intel Xeon).", "r²SCAN+U single point with independent-particle optics (48 atoms, 72 k-points, 1 k-point for the optics, 110 empty bands, spin-polarised): 12 min on 16 vCPUs (Intel Xeon).", "Together these used 5.9 vCPU-hours."]}}